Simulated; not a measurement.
{"formula": "Mg3Au4Ga7", "space_group": "C2/m", "property": "relaxed structure and formation energy", "method": {"name": "r²SCAN", "program": "our DFT code", "known_error": "On alloys and other crystals with few anions or none in our tests, it missed measured formation enthalpies by 0.05 eV per atom and volumes by 1.5% on average. Its competing phases and elements may have used any of our builds. Put on one zero, their energies agreed within 0.13 meV per atom in nine of ten, but about one magnetic run in fifty ended in another state."}, "notes": ["The values with spin–orbit coupling rest on a further run, with no atom moved. All the others leave it out. In our tests on six compounds, our DFT code and VASP differed by 0.01 eV per atom on average in the coupling's effect on the formation energy.", "The hull is built from a list of measured and predicted phases of these elements, in the same method. Most of those were relaxed by a learned potential and then loosely by DFT, which in a few left the potential's cell as it was.", "In our tests the cohesive energies of 22 transition metals missed by 0.4 eV per atom on average, and a compound carries its elements' errors in proportion.", "The states at the Fermi level are averaged over about 0.1 eV.", "A label such as Mg1 counts that element's sites, in the structure's order.", "The formation energy is relative to hcp Mg, fcc Au and α-Ga.", "Our list of phases has no other structure of this formula, so none was compared."], "structure": {"cell": {"a": 15.154, "b": 3.995, "c": 10.062, "beta": 123.46}, "sites": [["Mg", "2a", 0, 0, 0], ["Mg", "4i", 0.3081, 0, 0.3047], ["Au", "4i", 0.1161, 0, 0.8165], ["Au", "4i", 0.3469, 0, 0.7616], ["Ga", "2c", 0, 0, 0.5], ["Ga", "4i", 0.1713, 0, 0.443], ["Ga", "4i", 0.3265, 0, 0.9913], ["Ga", "4i", 0.4787, 0, 0.6706]], "relaxed_in": "r²SCAN", "before_relaxation": {"source": "a guess, made by putting other elements into a known structure and scaling its cell", "space_group": "C2/m", "cell": {"a": 15.762, "b": 4.14, "c": 9.781, "beta": 125.51}, "sites": [["Mg", "2a", 0, 0, 0], ["Mg", "4i", 0.3071, 0, 0.2994], ["Au", "4i", 0.1208, 0, 0.8343], ["Au", "4i", 0.3419, 0, 0.7404], ["Ga", "2c", 0, 0, 0.5], ["Ga", "4i", 0.1624, 0, 0.4306], ["Ga", "4i", 0.3211, 0, 0.9754], ["Ga", "4i", 0.4918, 0, 0.7026]]}}, "values": {"formation_energy_eV_per_atom": -0.248, "energy_above_hull_meV_per_atom": 87, "cohesive_energy_eV_per_atom": 3.01, "band_gap_eV": 0.0, "states_at_fermi_level_per_eV_per_atom": 0.29, "unenhanced_sommerfeld_coefficient_mJ_per_K2_per_mol_of_atoms": 0.67, "density_g_per_cm3": 8.81, "volume_Å3_per_atom": 18.15, "magnetic_order": "none", "formation_energy_with_spin_orbit_eV_per_atom": -0.265, "band_gap_with_spin_orbit_eV": 0.0, "states_at_fermi_level_with_spin_orbit_per_eV_per_atom": 0.29, "dimensions_of_bonding": 3, "is_polar": false, "nearest_neighbours_Å": {"Au–Ga": 2.5, "Ga–Ga": 2.76, "Mg–Au": 2.87}, "neighbours": {"Mg1": "6 Au (4 at 3.00 and 2 at 3.18 Å) and 4 Ga at 3.27 Å", "Mg2": "4 Au (2 at 2.87 and 2 at 2.89 Å) and 10 Ga at 3.07 to 3.31 Å", "Au1": "6 Ga (2 at 2.57, 2 at 2.66 and 2 at 2.67 Å) and 3 Mg (2 at 2.89 and 1 at 3.18 Å)", "Au2": "5 Ga at 2.50 to 2.82 Å and 4 Mg (2 at 2.87 and 2 at 3.00 Å)", "Ga1": "2 Au at 2.66 Å, 6 Ga (4 at 2.77 and 2 at 2.95 Å) and 4 Mg at 3.16 Å [cuboctahedron]", "Ga2": "5 Ga (2 at 2.76, 2 at 2.83 and 1 at 2.95 Å), 3 Au (2 at 2.77 and 1 at 2.82 Å) and 3 Mg (1 at 3.07 and 2 at 3.11 Å)", "Ga3": "4 Au (1 at 2.50, 2 at 2.57 and 1 at 2.66 Å), 3 Ga (1 at 3.04 and 2 at 3.14 Å) and 5 Mg (2 at 3.21, 2 at 3.27 and 1 at 3.31 Å)", "Ga4": "3 Au (1 at 2.62 and 2 at 2.67 Å), 5 Ga (2 at 2.76, 2 at 2.77 and 1 at 3.04 Å) and 2 Mg at 3.10 and 3.12 Å"}, "shortest_distances_of_other_pairs_Å": {"Au–Au": 3.83, "Mg–Mg": 3.93}, "lowest_mixture_of_other_formulas": [{"formula": "MgAuGa", "space_group": "P-62m", "share_of_atoms": 0.643, "formation_energy_eV_per_atom": -0.447, "structure_is_from": "the Materials Project"}, {"formula": "AuGa2", "space_group": "Fm-3m", "share_of_atoms": 0.214, "formation_energy_eV_per_atom": -0.225, "structure_is_from": "the Materials Project"}, {"formula": "Ga", "share_of_atoms": 0.143}], "energy_above_that_mixture_meV_per_atom": 87}, "notes_on_the_results": {"notes": ["DFT reaches this structure both by itself and after a learned potential has taken the relaxation's first steps. No distortion of lower symmetry was looked for, except any that an order of spins or orbitals brings, so the crystal may be unstable against one.", "No moments survive from a start with parallel spins."]}, "run_times": {"relaxation_and_ground_state": ["The learned potential PET-MAD, first guess at the structure, which DFT may not use (14 atoms): 13 s on 4 vCPUs (AMD EPYC).", "Our DFT code, r²SCAN single point, 3 runs (14 atoms): from 13 s (40 k-points, spin-polarised) to 17 s (135 k-points, light settings) on 4 vCPUs (AMD EPYC), summing to 44 s.", "Our DFT code, r²SCAN single point, 2 runs (14 atoms): 13 s (135 k-points, spin-polarised, light settings) and 14 s (375 k-points) on 16 vCPUs (AMD EPYC).", "Our DFT code, r²SCAN relaxation, 3 runs (14 atoms): from 10 s (60 k-points, 11 steps) to 42 s (375 k-points, 8 steps) on 16 vCPUs (AMD EPYC), summing to 87 s.", "Our DFT code, r²SCAN single point with band energies (14 atoms, 200 k-points, bands at 241 k-points): 24 s on 16 vCPUs (AMD EPYC).", "Our DFT code, r²SCAN single point with density of states (14 atoms, 81 k-points, 648-point k-mesh for the density of states): 17 s on 16 vCPUs (AMD EPYC).", "Our DFT code, r²SCAN+SOC single point with density of states (14 atoms, 81 k-points, 648-point k-mesh for the density of states): 49 s on 16 vCPUs (AMD EPYC).", "Together these used 58 vCPU-minutes."]}}